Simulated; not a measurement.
{"formula": "SrCaMgSi2O7", "space_group": "P2_1", "property": "second-order optical susceptibility", "method": {"name": "r²SCAN perturbation theory to third order, for the electrons at low frequency with the ions held", "program": "The DFT code, with our own scripts for the figures over directions", "known_error": "In our tests on 17 crystals with gaps over 1.5 eV in r²SCAN, a main entry was typically 15% from the one measured with infrared light and at worst 3 times it, in NaNO₂, and small entries were far rougher."}, "notes": ["The response has local fields but no excitons, and keeps r²SCAN's own gap, which is about 5.3 eV on its k-mesh, though a mesh can miss the band edges.", "d is half of χ⁽²⁾, in Voigt's notation with x along a, y along b and z normal to both. Symmetry, and Kleinman's at low frequency, gives the entries that aren't listed, and all change sign in the inverted crystal.", "A powder's d is Kurtz and Perry's root mean square over orientations, which ignores phase matching. The largest d is a size, without its sign.", "Miller's ratio is the powder's d over the cube of the mean linear susceptibility.", "The remaining notes are on the crystal's structure and ground state.", "The gap in r²SCAN is typically 20 to 30% too narrow, by our tests."], "structure": {"cell": {"a": 5.075, "b": 7.948, "c": 7.895, "beta": 91.08}, "sites": [["Sr", "2a", 0.0132, 0, 0.0874], ["Ca", "2a", -0.005, 0.6573, 0.4153], ["Mg", "2a", 0.4963, 0.8335, 0.7464], ["Si", "2a", 0.4296, 0.4766, 0.6015], ["Si", "2a", 0.4448, 0.1958, 0.8803], ["O", "2a", 0.2395, 0.696, 0.1216], ["O", "2a", 0.255, 0.9834, 0.3997], ["O", "2a", 0.2777, 0.4168, 0.429], ["O", "2a", 0.2941, 0.0247, 0.8207], ["O", "2a", 0.2835, 0.6486, 0.6606], ["O", "2a", 0.3112, 0.2546, 0.056], ["O", "2a", 0.3258, 0.3344, 0.7402]], "relaxed_in": "r²SCAN", "starting_structure": "a calculated one from the Materials Project"}, "values": {"powder_d_pm_per_V": 0.11, "largest_d_with_pump_and_harmonic_polarised_alike_pm_per_V": 0.19, "light_polarised_for_that_d": "at θ = 41° from z and φ = 79° from x", "d_pm_per_V": {"d23": 0.14, "d22": 0.08, "d16": -0.08, "d14": 0.04}, "refractive_indices_for_light_polarised": {"along b": 1.647, "along c": 1.65, "at θ = 89° from z and φ = 0° from x": 1.66}, "miller_ratio_pm_per_V": 0.022}, "ground_state": {"method": "r²SCAN", "program": "dft", "energy_above_hull_meV_per_atom": 11, "magnetic_order": "none"}, "run_times": {"this_property": ["r²SCAN DFPT Raman tensors and χ⁽²⁾ with their ground state (24 atoms, 12 k-points, 36-point k-mesh for the density and further k-points of its own for the field's response): 2.2 min on 16 vCPUs (Intel Xeon)."]}}